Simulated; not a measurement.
{"formula": "Bi12TiO20", "space_group": "I23", "property": "quasiparticle band gap", "method": {"name": "G₀W₀ from r²SCAN with the DFT code's correction for the incomplete basis, without phonons or spin–orbit coupling, but for the values that name the coupling", "program": "The DFT code, with the basis correction from", "known_error": "In our tests on 28 compounds of Ti, V or Cr, G₀W₀ from r²SCAN with the basis correction and the self-energy's diagonal alone missed 9 measured band gaps by 0.3 eV on average (by 6% in the median) and by 0.9 at worst, and was too wide in 7 and too narrow in 2. It lay from 0.27 eV below to 2.61 eV above the 19 measured optical gaps, which excitons can lower, and differed from them by 32% in the median. Spin–orbit coupling was included in 24 of those tests."}, "notes": ["For the gap with spin–orbit coupling, each band edge is moved as the coupling moves it in r²SCAN.", "Coordinates of k are in the reciprocal axes of the conventional cell."], "caution": "The crystal's structure or ground state is in some doubt; see the notes after the results.", "values": {"band_gap_eV": 3.74, "gap_type": "indirect", "valence_top_at": "Γ", "conduction_bottom_at": "H", "least_direct_gap_eV": 4.15, "least_direct_gap_at": "near k = (0.59, 0.03, 0)", "numerical_error_eV": 0.25, "quasiparticle_weight_at_valence_top": 0.76, "quasiparticle_weight_at_conduction_bottom": 0.82, "gap_between_the_same_states_in_r²SCAN_eV": 2.86, "gap_between_the_same_states_with_bare_exchange_eV": 10.1, "band_gap_with_spin_orbit_eV": 3.44, "conduction_bottom_with_spin_orbit_at": "near k = (0.71, 0, 0)", "least_direct_gap_with_spin_orbit_eV": 3.76}, "measured": ["The measured band gap is about 3.1 eV, at room temperature, by optical transmission, on a single crystal, taken here to be of the form with space group I23 (Matusevich, thesis, 2011).", "A measured gap includes the effects of vibrations and of spin–orbit coupling, which usually narrow it, and an optical one is lower again by the exciton's binding. Where the gap is indirect, a value that isn't said to be direct or indirect may be the lowest direct gap.", "Measured: band gap 3.1 eV (sillenite, single crystal).", "Measured: optical gap 2.9 eV (sillenite, approximate absorption edge)."], "structure": {"cell": {"a": 10.216}, "sites": [["Bi", "24f", 0.0159, 0.1769, 0.3189], ["Ti", "2a", 0, 0, 0], ["O", "8c", 0.1932, 0.1932, 0.1932], ["O", "8c", 0.3967, 0.3967, 0.3967], ["O", "24f", 0.0125, 0.3667, 0.7479]], "relaxed_in": "r²SCAN", "starting_structure": "a calculated one from the Materials Project"}, "ground_state": {"method": "r²SCAN", "program": "dft", "energy_above_hull_meV_per_atom": 0, "band_gap_eV": 2.86, "band_gap_with_spin_orbit_eV": 2.57, "magnetic_order": "none"}, "notes_on_the_results": {"notes": ["On 16 k-points, with the screening and the empty bands cut off at 100 eV, G₀W₀'s gap is an unconverged 3.28 eV between the final edge states. Extrapolating the mesh, from 8 and 16 points, changes that by 0.00 eV. The DFT code's own correction for the incomplete basis, taken from two further runs on that finer mesh, one without it and one with it and with the program's own choice of bands and screening cutoff, changes it by +0.46 eV. The numerical error is about ±0.25 eV, mostly from the basis. The basis's share of that error isn't measured for this crystal, but is taken as 40% of the correction, and at least 0.25 eV.", "The compact d levels of Ti converge very slowly with the basis in GW, so where they form a band edge, the gap rests on the DFT code's correction for that basis, and may be off by a few tenths of an eV. Its accuracy isn't established for Ti, where the error may be larger.", "As is usual, this G₀W₀ takes only the self-energy's diagonal, and linearises the quasiparticle equation. The weights Z are from the runs without the basis correction.", "The DFT code gives the quasiparticle levels and their correction for the basis, and our own scripts extrapolate them in k-points and interpolate them onto a denser mesh of k-points.", "The remaining notes are on the crystal's structure and ground state.", "The ground state's band edges weren't searched for again with spin–orbit coupling, so its gap with that may be too wide."]}, "run_times": {"this_property": ["G₀W₀@r²SCAN quasiparticle energies with their ground state, 2 runs (33 atoms, 1,367 bands, 100 eV screening cutoff): 23 s (2×2×2 k-mesh) and 95 s (16 k-points) on 16 vCPUs (AMD EPYC).", "r²SCAN single point with band energies, 2 runs (33 atoms, 3×3×3 k-mesh): 10 s (bands at 1 k-point) and 17 s (bands at 2 k-points) on 4 vCPUs (AMD EPYC).", "G₀W₀@r²SCAN quasiparticle energies without the basis correction, with their ground state (33 atoms, 16 k-points, 1,367 bands, 100 eV screening cutoff): 2.0 min on 16 vCPUs (Intel Xeon).", "G₀W₀@r²SCAN quasiparticle energies with the basis correction, with their ground state (33 atoms, 16 k-points, 848 bands, 100 eV screening cutoff): 1.7 min on 16 vCPUs (Intel Xeon).", "r²SCAN+SOC single point with band energies (33 atoms, 3×3×3 k-mesh, with a search for the band edges over many further k-points): 37 s on 16 vCPUs (AMD EPYC).", "Together these used 1.7 vCPU-hours."]}}